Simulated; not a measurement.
{"formula": "InCrVF6", "space_group": "P312", "property": "refractive index and optical absorption", "method": {"name": "r²SCAN+U by independent particles, moved to HSE06's gap, without excitons, local fields, phonons or spin–orbit coupling", "program": "dft", "known_error": "We have no test on magnets, and in our tests on 54 other crystals with direct gaps over 1.2 eV, it missed the refractive index measured below the gap by 3% on average."}, "notes": ["In a magnet one shift for all transitions is crude, and those within an ion's own shell, which colour many such crystals, are missing.", "Spin–orbit coupling, which is left out, may change the gap and this spectrum.", "HSE06 can hold up moments and open a false gap in a compound that is really a metal, as many with one d electron or a mixed valence are.", "The onsets share the error of HSE06's gap. In our tests on 44 magnetic insulators of 3d metals, HSE06 missed the measured gap, mostly an edge of absorption, by 0.7 eV on average, and was usually too wide.", "Coordinates of k are in the reciprocal axes of the conventional cell.", "The remaining notes are on the crystal's structure and ground state.", "In our tests on five chlorides and bromides, the gap in r²SCAN with a U was up to 1.5 eV too narrow. We have tested no fluoride, whose gap may be several eV too narrow.", "r²SCAN+U can choose the wrong magnetic order, or give one to a crystal that really has none."], "caution": "The crystal's structure or ground state is in some doubt; see the notes after the results.", "structure": {"cell": {"a": 5.359, "c": 5.927}, "sites": [["In", "1a", 0, 0, 0], ["Cr", "1d", "1/3", "2/3", 0.5], ["V", "1f", "2/3", "1/3", 0.5], ["F", "6l", 0.0229, 0.3783, 0.3214]], "relaxed_in": "r²SCAN+U (U = 1 eV on Cr and 1 eV on V)", "starting_structure": "a calculated one from the Alexandria database"}, "values": {"refractive_index_at_long_wavelengths": 1.66, "electronic_permittivity": 2.76, "refractive_index_at_589_nm": 1.74, "refractive_index_at_589_nm_by_polarisation": {"across c": 1.77, "along c": 1.68}, "birefringence_at_long_wavelengths": 0.044, "birefringence_at_589_nm": 0.093, "abbe_number": null, "onset_of_direct_absorption_at_1_per_μm_eV": 2.48, "onset_above_band_gap_eV": 0.11, "onset_of_direct_absorption_at_10_per_μm_eV": 2.63, "direct_absorption_at_589_nm_per_μm": 0, "efficiency_of_an_ideal_solar_cell_0.5_μm_thick_by_direct_absorption_percent": 7.8}, "ground_state": {"method": "r²SCAN+U", "program": "dft", "energy_above_hull_meV_per_atom": 43, "magnetic_order": "ferromagnetic", "kind_of_order_is_decided_in_this_method": false}, "notes_on_the_results": {"notes": ["Every transition is moved up by 1.09 eV, which makes the least direct gap 2.44 eV, as in HSE06. The band gap in HSE06 is 2.37 eV, and without phonons nothing is absorbed between the two.", "The transition across r²SCAN+U's least direct gap, at a point near k = (0.33, 0.33, 0.33), is forbidden or nearly so: its Kane energy 2|p|²/m is under 0.01 eV. The first transition at that point whose mean Kane energy is 1 eV or more lies 3.02 eV higher.", "The polarisations' onsets lie close together: their spread, from where one reaches 1 per μm to where all do, is 0.05 eV.", "Up to 9 eV, the mean ε₂, smoothed by 0.1 eV, has 6 peaks, of which the lowest in energy and the most prominent are 1.2 at 2.7 eV, 1.3 at 4.6 eV, 2.5 at 6.2 eV and 2.4 at 8.1 eV.", "The mean index rises by 0.2714 from 656 to 486 nm, for an Abbe number of 2.7, which doesn't count, since the crystal absorbs at or near those wavelengths.", "Sunlight (AM1.5G) offers 7.9 mA/cm² above the band gap of 2.37 eV, of which a film 500 nm thick on a mirror, with no reflection at its front, absorbs 4.1 by direct transitions. With only the radiative loss of a perfect absorber with that gap, a film's efficiency would be 7.8%.", "The remaining notes are on the crystal's structure and ground state.", "The magnetic order is undecided, since the lowest states are too close to rank with confidence.", "The gap depends on the order: in r²SCAN+U and on the same k-points, another state, with opposed spins and no net moment, has a gap that is 0.16 eV wider."]}, "run_times": {"this_property": ["HSE06 single point with band energies (9 atoms, 4×4×4 k-mesh, bands at 3 k-points, spin-polarised): 30 s on 16 vCPUs (AMD EPYC).", "r²SCAN+U single point with independent-particle optics (9 atoms, 384 k-points, 85 bands, k·p interpolation between the k-points, spin-polarised): 1.7 min on 4 vCPUs (AMD EPYC).", "r²SCAN+U single point with independent-particle optics (9 atoms, 384 k-points, 1 k-point for the optics, 23 empty bands, spin-polarised): 1.7 min on 4 vCPUs (Intel Xeon).", "Together these used 21 vCPU-minutes."]}}